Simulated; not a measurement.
{"formula": "Sc6As3P2Se", "space_group": "C2/m", "property": "optical response and colour of a metal", "method": {"name": "r²SCAN", "program": "dft", "known_error": "In our tests on 21 metals, its reflectance near 633 nm missed the measured one by 4 percentage points in the median, but by 19 to 28 in copper, TiN and AuAl₂, and in an earlier test by 38 in VN."}, "notes": ["The spectrum is that of independent particles, without local fields or spin–orbit coupling. The free electrons' damping isn't calculated, but taken as 0.1 eV. The transitions between bands are smeared by 0.1 eV, and their lifetimes, which would smooth peaks and dips, are left out.", "A reflectance is a flat surface's at normal incidence, and the colour is that of its mirror reflection in daylight. They and ε are means over polarisations. The film is free-standing and has that mean ε, and the sunlight is AM1.5G. The sphere is far smaller than the wavelength, and a value for a range is a mean over photon energy.", "The lowest plasmon is taken as the first energy at which ε₁ rises through zero with an ε₂ under 2, or under 5 if that zero is sharp. The strongest peak of energy loss can lie far higher."], "values": {"unscreened_plasma_energy_of_free_electrons_eV": 3.39, "least_unscreened_plasma_energy_over_polarisations_eV": 3.3, "polarisation_of_plasmon_and_onset": "none, as they are those of the mean ε", "lowest_plasmon_eV": 0.81, "interband_onset_eV": null, "width_of_clear_window_above_plasmon_eV": 0.0, "reflectance_percent": {"450 nm": 38, "550 nm": 40, "633 nm": 39, "650 nm": 38}, "permittivity_at_633_nm": {"ε1": 10, "ε2": 11}, "interband_ε2": {"0.5 eV": 0.72, "0.75 eV": 1.1, "1 eV": 3.5, "1.25 eV": 7.7, "1.5 eV": 9.4, "2 eV": 11, "3 eV": 11, "5 eV": 8.8}, "colour_CIELAB": {"L*": 69, "a*": -1, "b*": 2, "C*": 2}, "sunlight_absorbed_by_an_opaque_piece_percent": 61, "daylight_through_a_10_nm_film_percent": 34, "width_of_hyperbolic_range_eV": 0.0, "absorption_of_a_small_sphere_in_water_um2_per_um3": {"400 to 700 nm": 12, "700 to 1350 nm": 4.8}, "mean_interband_ε2_from_800_to_2500_nm": 4.6}, "structure": {"cell": {"a": 16.694, "b": 3.83, "c": 7.671, "beta": 103.24}, "sites": [["Sc", "4i", 0.1691, 0, 0.0791], ["Sc", "4i", 0.1704, 0, 0.5914], ["Sc", "4i", 0.4972, 0, 0.2404], ["As", "2a", 0, 0, 0], ["As", "4i", 0.3354, 0, 0.6666], ["P", "4i", 0.3334, 0, 0.1672], ["Se", "2c", 0, 0, 0.5]], "relaxed_in": "r²SCAN", "starting_structure": "a calculated one from the Alexandria database"}, "ground_state": {"method": "r²SCAN", "program": "dft", "energy_above_hull_meV_per_atom": 8, "magnetic_order": "none"}, "notes_on_the_results": {"notes": ["The free electrons' plasma energy is 3.39 eV (3.5 along b, 3.4 at 26° from c and 3.3 at 13° from a). With the transitions between bands, the lowest plasmon lies at 0.81 eV, where the mean ε₁ rises through zero and ε₂, with the free electrons' part, is 3.9. With such a loss a zero counts only if its width is under a fifth of its energy, and this one's width is 0.16 eV, which depends on the assumed damping.", "Up to 8 eV, the mean ε₂ of the transitions between bands has a local peak of 12 at 3.4 eV. It is already over 1 at 0.3 eV, the lowest energy that is looked at, so no onset is given. But it falls under 1 higher up. Counting only energies below 5 eV, it stays there longest from 0.46 eV, and that stretch ends at 0.74 eV. It is over 1 at the plasmon, so no clear window, in which it would stay under 1, opens there.", "Between 0.5 and 5 eV, a small sphere of it in water absorbs with its most prominent peak at 0.75 eV, where its cross-section for each volume is 21 μm² per μm³ and ε is −2.9 + 3.6i for the polarisation that absorbs most. By 5 eV that cross-section has risen further, to 53. The sphere's plasmon needs ε₁ near −3.5 and a small ε₂.", "From 6.36 eV to 6.90 eV, ε₁ is negative for one polarisation and positive for another, and that is the widest of several such stretches. But to count as hyperbolic it has to be larger in size than ε₂ in both, and no such range is 0.05 eV wide. Within that stretch it comes nearest at 6.67 eV, where ε is −0.49 + 6.0i at 30° from a and 0.50 + 6.1i at 17° from c."]}, "run_times": {"this_property": ["r²SCAN single point with independent-particle optics (12 atoms, 288 k-points, 144-point k-mesh for the optics, 169 bands, k·p interpolation between the k-points): 48 s on 16 vCPUs (AMD EPYC)."]}}